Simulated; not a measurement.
{"formula": "ScPd2In", "space_group": "Fm-3m", "property": "phonon-limited electrical resistivity", "method": {"name": "Harmonic phonons and their coupling to the electrons by linear response in r²SCAN, without spin–orbit coupling, and then the Boltzmann equation, whose result our own script scales to the converged plasma energy", "program": "dft", "known_error": "In our tests it gave 0.35 to 1.6 times the measured resistivities of 37 compounds, and typically 0.85 times."}, "notes": ["The mesh of phonons stands for a supercell 14 Å wide. The electrons' smearing of 0.4 eV, with which the phonons were calculated, can hide a weak charge-density wave. For the sums over the Fermi surface, the phonons and their coupling were interpolated onto a much denser mesh.", "The wire is a square one along an edge of the cubic cell, whose walls scatter every electron diffusely. Wires in other directions may differ: in our two tests on cubic metals, they gave up to 7% more in NiAl, and about twice as much in ReO₃.", "In our tests on 20 superconductors, λ in r²SCAN was typically 1.5 times the value inferred from experiment."], "caution": "Some of these results are doubtful; see the notes after them.", "structure": {"cell": {"a": 6.531}, "sites": [["Sc", "4a", 0, 0, 0], ["Pd", "8c", 0.25, 0.25, 0.25], ["In", "4b", 0.5, 0.5, 0.5]], "relaxed_in": "r²SCAN", "starting_structure": "a calculated one from the Materials Project"}, "values": {"resistivity_300K_microohm_cm": 17, "resistivity_rise_300K_percent_per_K": 0.34, "resistivity_77K_microohm_cm": 3.6, "resistivity_of_8nm_wire_along_best_of_three_axes_300K_microohm_cm": 26, "current_weighted_mean_free_path_300K_nm": 6.6, "drude_lifetime_300K_fs": 8.4, "electronic_thermal_conductivity_by_wiedemann_franz_300K_W_per_m_K": 44, "plasma_energy_eV": 5.9, "root_mean_square_fermi_speed_1e6_m_per_s": 0.7, "states_of_both_spins_at_fermi_level_per_eV_per_atom": 0.48, "electron_phonon_coupling_lambda": 0.45, "transport_electron_phonon_coupling": 0.53, "phonon_energy_below_which_half_of_the_transport_coupling_lies_meV": 9.1, "phonon_energy_below_which_half_of_the_resistivity_at_77K_lies_meV": 8.3}, "ground_state": {"method": "r²SCAN", "program": "dft", "energy_above_hull_meV_per_atom": 0, "magnetic_order": "none"}, "notes_on_the_results": {"notes": ["In μΩ cm, the resistivity is 1207 times the transport coupling, λ_tr, over the square of the plasma energy in eV, times 0.98 for how fully 300 K excites the phonons, and times 0.92 for the rest: the current favours the states that scatter least, and the bands change within kT of the Fermi level. The rise with temperature and the value at 77 K are by Ziman's formula, which at 77 K lay 10 to 80% above the full Boltzmann equation in our tests.", "The mean free path isn't scaled to the converged plasma energy, and its convergence with the mesh for the Fermi surface wasn't checked. With an eighth of the points on the mesh for the Fermi surface, the resistivity comes out 2% lower, and the wire's differs by 1%. The full mesh's density of states is within 3% of the converged one. The phonons' own mesh wasn't refined. The phonons were calculated directly at none of the wavevectors that would double the primitive cell, so an instability there could be missed."]}, "run_times": {"this_property": ["r²SCAN single point (4 atoms, 5×5×5 k-mesh): 5 s on 4 vCPUs (AMD EPYC).", "r²SCAN relaxation, 2 runs (4 atoms, 4 steps): 7 s (8×8×8 k-mesh) and 12 s (15×15×15 k-mesh) on 4 vCPUs (AMD EPYC).", "r²SCAN DFPT electron–phonon coupling with its ground state, Boltzmann resistivity and Eliashberg equations (4 atoms, 9×9×9 k-mesh, 3×3×3 q-mesh, 22×22×22 fine k- and q-mesh): 8.3 min on 16 vCPUs (Intel Xeon).", "Together these used 2.2 vCPU-hours."]}}